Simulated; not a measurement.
{"formula": "Cs3Pa2Se5F2", "space_group": "I4/mmm", "property": "electric field gradients and quadrupole couplings", "method": {"name": "r²SCAN+rVV10", "program": "dft", "known_error": "In our tests on 74 crystals, none a known magnet or with a U, 83 quadrupole couplings lay typically 10% from the measured ones, but small ones can be far off, and in four salts with nearly degenerate d orbitals Fe's Mössbauer splittings were mostly 1.6 to 3 times too large."}, "notes": ["The gradients are for atoms at rest. Vzz is the tensor's principal value of largest size. A coupling is the size of eQVzz/h, for the isotope's tabulated quadrupole moment Q (Stone, IAEA, INDC(NDS)-0833, 2021). A site's number counts its element's sites in the structure's order.", "Spin–orbit coupling is left out, which can move the gradients at and beside Pa. In our tests it moved some heavy elements' by next to nothing, and Bi's in Bi₂Se₃ by over half.", "The gradients are those of the magnetic state, whose order, uneven filling of the orbitals or slight distortion can give a site a gradient or an asymmetry that the structure's symmetry forbids. Where it makes a site's atoms differ, the largest is given. An NQR line leaves out the hyperfine field of that order, which would split it.", "The remaining notes are on the crystal's structure and ground state.", "Few compounds of Pa have been made, so a missing competing phase is likelier than usual.", "A partly filled 5f shell has several states in r²SCAN, and a calculation can end in one that is up to 0.1 eV per atom above the lowest, with another gap and another ranking of the magnetic orders.", "r²SCAN puts the filled 5f levels of protactinium too high and the empty ones too low, which can close a gap.", "r²SCAN+rVV10 can give a metal moments that are too large, or that the real one lacks, and can choose the wrong order."], "caution": "Some of these results are doubtful; see the notes after them.", "structure": {"cell": {"a": 5.604, "c": 25.772}, "sites": [["Cs", "2a", 0, 0, 0], ["Cs", "4e", 0, 0, 0.1961], ["Pa", "4e", 0, 0, 0.393], ["Se", "2b", 0, 0, 0.5], ["Se", "8g", 0, 0.5, 0.1103], ["F", "4e", 0, 0, 0.3096]], "relaxed_in": "r²SCAN+rVV10", "starting_structure": "a calculated one from the Alexandria database"}, "values": {"sites": {"Cs1": {"Vzz_1e21_V_per_m2": 0.91, "asymmetry": 0.0, "Vzz_axis": "along c", "isotope": "133Cs", "quadrupole_coupling_size_MHz": 0.076, "highest_NQR_line_MHz": 0.016}, "Cs2": {"Vzz_1e21_V_per_m2": -7.85, "asymmetry": 0.0, "Vzz_axis": "along c (towards a neighbouring F)", "isotope": "133Cs", "quadrupole_coupling_size_MHz": 0.651, "highest_NQR_line_MHz": 0.14}, "Pa": {"Vzz_1e21_V_per_m2": null}, "Se1": {"Vzz_1e21_V_per_m2": -2.57, "asymmetry": 0.0}, "Se2": {"Vzz_1e21_V_per_m2": -1.12, "asymmetry": 0.49}, "F": {"Vzz_1e21_V_per_m2": 1.83, "asymmetry": 0.0}}}, "ground_state": {"method": "r²SCAN+rVV10", "program": "dft", "energy_above_hull_meV_per_atom": 34, "magnetic_order": "antiferromagnetic", "kind_of_order_is_decided_in_this_method": false}, "notes_on_the_results": {"notes": ["In 10²¹ V/m², Vzz comes out as −23.4 (asymmetry 0.00) at Pa. That isn't given as a value, since the f shell may be partly filled, and this calculation can't be relied on for which of its orbitals are filled.", "At Se1, Se2 and F, a coarser mesh of k-points may change the gradient by up to a quarter, or by 0.04 × 10²¹ V/m² where it is small.", "The remaining notes are on the crystal's structure and ground state.", "The ground state's moments on protactinium are the spins alone, without the orbital moments that spin–orbit coupling brings. The real moments on protactinium, and their order, may be quite different, or they may vanish.", "The magnetic order is undecided, since the lowest states are too close to rank with confidence."]}, "run_times": {"this_property": ["r²SCAN+rVV10 single point with electric field gradients, 2 runs (24 atoms, spin-polarised): 3.8 min (280 k-points) and 4.2 min (128 k-points) on 16 vCPUs (Intel Xeon)."]}}